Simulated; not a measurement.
{"formula": "Mg5Ge2Bi2", "space_group": "Cmce", "property": "electric field gradients and quadrupole couplings", "method": {"name": "r²SCAN", "program": "dft", "known_error": "In our tests on 74 crystals, 83 quadrupole couplings of various elements lay typically 10% from the measured ones, and within 25% four times in five, though small ones can be far off."}, "notes": ["The gradients are for atoms at rest. Vzz is the tensor's principal value of largest size. A coupling is the size of eQVzz/h, for the isotope's tabulated quadrupole moment Q (Stone, IAEA, INDC(NDS)-0833, 2021, and for Bi arXiv:2503.19488). A site's number counts its element's sites in the structure's order. The gradients are calculated with harder PAW data than usual, which can change the gradients at elements other than Bi by about a tenth.", "Spin–orbit coupling is left out, which can move the gradients at and beside Bi. In our tests it moved some heavy elements' by next to nothing, and Bi's in Bi₂Se₃ by over half."], "caution": "Some of these results are doubtful; see the notes after them.", "values": {"sites": {"Mg1": {"Vzz_1e21_V_per_m2": -2.59, "asymmetry": 0.68, "isotope": "25Mg", "quadrupole_coupling_size_MHz": 12.4, "highest_NQR_line_MHz": 3.47}, "Mg2": {"Vzz_1e21_V_per_m2": 0.55, "asymmetry": 0.47, "isotope": "25Mg", "quadrupole_coupling_size_MHz": 2.65, "highest_NQR_line_MHz": 0.766}, "Ge": {"Vzz_1e21_V_per_m2": 9.98, "asymmetry": 0.04, "isotope": "73Ge", "quadrupole_coupling_size_MHz": 47.3, "highest_NQR_line_MHz": 7.88}, "Bi": {"Vzz_1e21_V_per_m2": 55.8, "asymmetry": 0.11, "Vzz_axis": "along b", "isotope": "209Bi", "quadrupole_coupling_size_MHz": 569, "highest_NQR_line_MHz": 94.7}}}, "structure": {"cell": {"a": 15.776, "b": 6.768, "c": 7.695}, "sites": [["Mg", "4a", 0, 0, 0], ["Mg", "16g", 0.1226, 0.16, 0.3168], ["Ge", "8f", 0, 0.1299, 0.6241], ["Bi", "8d", 0.2205, 0, 0]], "relaxed_in": "r²SCAN", "starting_structure": "a calculated one from the Alexandria database"}, "ground_state": {"method": "r²SCAN", "program": "dft", "energy_above_hull_meV_per_atom": 104, "magnetic_order": "none"}, "notes_on_the_results": {"notes": ["Among the atoms of Bi, Vzz lies along 2 different directions.", "By Löwdin's projections, Bi's p orbital along the axis of Vzz holds 1.20 electrons, and the two across it 1.55 each on average. These counts move charge from anions to cations, so they compare only between sites with like neighbours, and to about 0.03 electron. In our tests such counts followed large changes of a gradient, but not always those of about 10%.", "At Mg1, Mg2 and Ge, a coarser mesh of k-points may change the gradient by up to a quarter, or by 0.04 × 10²¹ V/m² where it is small."]}, "run_times": {"this_property": ["r²SCAN single point with electric field gradients, 2 runs (18 atoms, 800 eV cutoff): 63 s (240 k-points) and 88 s (480 k-points) on 16 vCPUs (Intel Xeon).", "r²SCAN single point (18 atoms, 240 k-points): 32 s on 16 vCPUs (Intel Xeon).", "Together these used 49 vCPU-minutes."]}}